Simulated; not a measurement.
{"formula": "Lu3Ir2Ge3", "space_group": "Cmcm", "property": "Mössbauer parameters", "of": {"nucleus": "193Ir"}, "method": {"name": "r²SCAN", "program": "dft", "known_error": "These runs use's own PAW data, which differ from the ground state's."}, "notes": ["Spin–orbit coupling is left out, which can move the gradients at and beside Lu and Ir. In our tests it moved some heavy elements' by next to nothing, and Bi's in Bi₂Se₃ by over half."], "values": {"sites": {"Ir": {"isomer_shift_mm_per_s": 0.54, "quadrupole_splitting_mm_per_s": 4.07, "Vzz_1e21_V_per_m2": 26.4, "asymmetry": 0.05, "Vzz_axis": "towards a neighbouring Ge"}}}, "structure": {"cell": {"a": 4.254, "b": 10.221, "c": 14.01}, "sites": [["Lu", "4c", 0, 0.1432, 0.25], ["Lu", "8f", 0, 0.4155, 0.1104], ["Ir", "8f", 0, 0.3, 0.6026], ["Ge", "4c", 0, 0.8474, 0.25], ["Ge", "8f", 0, 0.122, 0.0352]], "relaxed_in": "r²SCAN", "starting_structure": "a measured one from the Crystallography Open Database"}, "ground_state": {"method": "r²SCAN", "program": "dft", "energy_above_hull_meV_per_atom": 2, "magnetic_order": "none"}, "notes_on_the_results": {"notes": ["The parameters are for atoms at rest. Velocities are for the γ ray of 73 keV. The splitting has the sign of eQVzz, for the ground level's tabulated quadrupole moment Q of +751 mb (Stone, IAEA, INDC(NDS)-0833, 2021).", "By Löwdin's projections in the DFT code, Ir's d orbitals hold 8.09 electrons, and dxy + dx²−y² − (dxz + dyz)/2 − dz² is −0.04, with z along the axis of Vzz. These counts move charge from anions to cations, so they compare only between sites with like neighbours, and to about 0.03 electron. A positive imbalance makes Vzz more positive, but uneven p orbitals, which aren't counted, often outweigh it.", "The isomer shift is against Ir metal, from the density at the nucleus by a straight line that is fitted to the measured shifts of 7 sites. So few sites make the known error itself unsure, and five of them are complex ions, which we calculated in salts of our own choice."]}, "run_times": {"this_property": ["r²SCAN single point with electric field gradients (16 atoms, 768 k-points): 43 s on 16 vCPUs (Intel Xeon).", "r²SCAN single point with electric field gradients on a coarser k-mesh as a check (16 atoms, 288 k-points): 3.9 min on 4 vCPUs (Intel Xeon).", "r²SCAN single point (16 atoms, 288 k-points): 33 s on 16 vCPUs (AMD EPYC).", "Together these used 36 vCPU-minutes."]}}